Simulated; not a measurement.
{"formula": "Ti4Ni2C", "space_group": "Fd-3m", "property": "electric field gradients and quadrupole couplings", "method": {"name": "r²SCAN", "program": "our DFT code", "known_error": "In our tests on 74 crystals, 83 quadrupole couplings of various elements lay typically 10% from the measured ones, and within 25% four times in five, though small ones can be far off."}, "notes": ["The gradients are for atoms at rest. Vzz is the tensor's principal value of largest size. A coupling is the size of eQVzz/h, for the isotope's tabulated quadrupole moment Q (Stone, IAEA, INDC(NDS)-0833, 2021). A site's number counts its element's sites in the structure's order.", "The gradient at Ni is less sure than the known error says. In our repeats of gradients over 0.3 × 10²¹ V/m² that passed our other checks, our DFT code's and VASP's sizes differed by over a quarter at 17 of 48 sites of Ni and 12 of 44 of Ir, against 4% of all others."], "caution": "Some of these results are doubtful; see the notes after them.", "structure": {"origin_choice": 2, "cell": {"a": 11.352}, "sites": [["Ti", "16c", 0, 0, 0], ["Ti", "48f", 0.4403, 0.125, 0.125], ["Ni", "32e", 0.2093, 0.2093, 0.2093], ["C", "16d", 0.5, 0.5, 0.5]], "relaxed_in": "r²SCAN", "starting_structure": "a calculated one from the Alexandria database"}, "values": {"sites": {"Ti1": {"Vzz_1e21_V_per_m2": -1.28, "asymmetry": 0.0, "Vzz_axis": "along ⟨111⟩", "isotope": "49Ti", "quadrupole_coupling_size_MHz": 7.64, "highest_NQR_line_MHz": 1.64}, "Ti2": {"Vzz_1e21_V_per_m2": -8.14, "asymmetry": 0.13, "Vzz_axis": "along ⟨110⟩", "isotope": "49Ti", "quadrupole_coupling_size_MHz": 48.6, "highest_NQR_line_MHz": 10.4}, "Ni": {"Vzz_1e21_V_per_m2": -0.14, "asymmetry": 0.0, "isotope": "61Ni", "quadrupole_coupling_size_MHz": 0.529, "highest_NQR_line_MHz": 0.265}, "C": {"Vzz_1e21_V_per_m2": 0.02}}}, "ground_state": {"method": "r²SCAN", "program": "our DFT code", "energy_above_hull_meV_per_atom": 0, "magnetic_order": "none"}, "notes_on_the_results": {"notes": ["At Ni and C, a coarser mesh of k-points may change the gradient by up to a quarter, or by 0.04 × 10²¹ V/m² where it is small.", "At C the asymmetry comes out as 0.00. Only Vzz is given as a value, and it shows only that the gradient is near zero, since in a metal so small a one may be mostly the k-mesh's noise."]}, "run_times": {"this_property": ["Our DFT code, r²SCAN single point with electric field gradients (28 atoms, 7×7×7 k-mesh): 12 s on 16 vCPUs (Intel Xeon).", "Our DFT code, r²SCAN single point with electric field gradients (28 atoms, 5×5×5 k-mesh): 27 s on 4 vCPUs (Intel Xeon).", "Together these used 5.0 vCPU-minutes."]}}